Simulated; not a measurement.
{"formula": "Ba6In2NF", "space_group": "Fm-3m", "property": "magnetic moments under pressure", "method": {"name": "r²SCAN+rVV10, from cells of slightly less and more volume with the shape and atoms relaxed, at 0 K", "program": "dft", "known_error": "In our tests of r²SCAN on three strongly magnetic metals, the net moment's fall with pressure was within 12% of the measured one in two of them, but three times too small in YFe₂, and in 29 crystals whose d ln m/d ln V was 1 or more, another meta-GGA found no magnetic order in half, and typically differed by a factor of two in the rest."}, "caution": "The crystal's structure or ground state is in some doubt; see the notes after the results.", "structure": {"cell": {"a": 11.085}, "sites": [["Ba", "24e", 0.2418, 0, 0], ["In", "8c", 0.25, 0.25, 0.25], ["N", "4a", 0, 0, 0], ["F", "4b", 0.5, 0.5, 0.5]], "relaxed_in": "r²SCAN+rVV10", "starting_structure": "a calculated one from the Materials Project"}, "values": {"log_moment_slope_with_log_volume": 1.17, "hydrostatic_bulk_modulus_GPa": 30.8}, "ground_state": {"method": "r²SCAN+rVV10", "program": "dft", "energy_above_hull_meV_per_atom": 0, "magnetic_order": "ferromagnetic"}, "notes_on_the_results": {"notes": ["With 2% less and more volume (steps of 0.02 in ln V), and the shape and atoms relaxed, in the same magnetic order, the pressure changes by +0.64 and −0.59 GPa, which is a bulk modulus of 30.8 GPa.", "The integral of the spin density's size, which is 0.18 μB per atom, changes by −2.82% when squeezed and by +1.85% when stretched, so d ln m/d ln V is 1.17. The net moment changes by −0.046 and +0.029 μB per formula unit.", "The remaining notes are on the crystal's structure and ground state.", "DFT often gives a metal weak moments that the real one lacks, so this one's may not be real."]}, "run_times": {"this_property": ["r²SCAN+rVV10 relaxation in a fixed cell, 3 runs (10 atoms, 7×7×7 k-mesh, spin-polarised): from 9 s (1 step) to 12 s (3 steps) on 16 vCPUs (AMD EPYC), summing to 32 s."]}}